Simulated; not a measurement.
{"material": "amorphous Sc₀.₈Ba₀.₂O₁.₄ on GaN", "family": "amorphous insulators on GaN and silicon carbide", "design": {"channel": "GaN", "host": "Sc", "guest": "Ba", "share": 0.2, "nitrogen": 0}, "what": "one periodic stack of amorphous Sc₀.₈Ba₀.₂O₁.₄ and GaN(0001), with two interfaces", "formula": "Ba9Ga120Sc36H18N120O72", "method": "Quenched from the melt with the learned potential PET-MAD, and partly relaxed in r²SCAN with the channel's inner planes held. The barriers use this stack's line-up, HSE06 edges for the channel, and dielectric-dependent PBE0 edges for the vibrating glass. The channel is two mirrored halves, whose backs are capped with hydrogen and face each other across a gap.", "check_against_measurements": {"summary": "Barriers for holes were compared with 18 photoemission values from three groups, mostly of simple oxides on GaN. A change of insulator within one group's values was 0.63 eV off, against 1.03 eV for predicting no change, but among the metal oxides alone it was hardly better than predicting no change. Barriers for electrons failed the same check (1.6 eV off, no better than no change), and oxynitrides, the interface's own dipole and the other properties are unchecked.", "properties": {"barrier for holes": {"bar": "missed, with an error in a change of 0.63 eV, where 0.5 was allowed and predicting no change gives 1.03", "least_change_taken_as_resolved": "0.65 eV"}}, "failed": {"barrier for electrons": "an error in a change of 1.63 eV, against a bar of 0.50 and 1.60 for predicting no change"}}, "known_limit": "Against 12 measured cases on GaN and SiC, ten of this method's conduction edges were within about 0.8 eV, as often high as low. MgO's was about 3 eV too low, and that of an oxide of Al and Ti 1.5 eV too high. So a change in the barrier for electrons between insulators was no better than predicting none.", "caveats": ["By our own rule, a cell is partly crystallised if its cations' strongest Bragg peak is over half a perfect crystal's. Glassy ones have 0.15 to 0.4 of it, and some lie between.", "The hybrid's gaps of these glasses can miss those of real films by about 2 eV either way. Silica's is 9.9 eV against a measured 8.9 (Afanas'ev and Stesmans, 2000), and MgO's barriers on GaN are 2.3 eV for holes and 0.1 for electrons, against a measured 1.2 and 2.8 (Supardan and colleagues, 2019)."], "quench_ps": 13.8, "partly_crystallised": false, "strongest_bragg_peak_of_the_cations": 0.321, "barriers_ev": {"electrons": 1.913, "holes": 0.536}, "r2scan_gap_at_one_k_point_ev": 2.062, "largest_force_left_ev_angstrom": 0.033, "structure_from_learned_potential": {"lattice_angstrom": [[9.567, 5.524, 0.0], [-9.567, 5.524, 0.0], [0.0, 0.0, 46.777]], "sites_fractional": [["Ga", 0.9993, 0.5032, 0.6003], ["Ga", 0.1685, 0.8345, 0.6013], ["Ga", 0.9998, 0.0008, 0.5884], ["Ga", 0.1648, 0.3384, 0.6006], ["Ga", 0.3313, 0.6688, 0.6011], ["Ga", 0.3322, 0.1657, 0.5994], ["Ga", 0.4976, 0.5032, 0.5994], ["Ga", 0.6637, 0.8328, 0.6009], ["Ga", 0.4988, 0.0021, 0.6003], ["Ga", 0.6653, 0.3351, 0.5992], ["Ga", 0.8288, 0.6657, 0.6002], ["Ga", 0.8314, 0.1718, 0.6001], ["N", 0.1659, 0.6686, 0.5864], ["N", 0.3317, 0.9997, 0.5858], ["N", 0.1668, 0.1712, 0.5858], ["N", 0.3309, 0.5027, 0.5862], ["N", 0.4989, 0.8346, 0.5867], ["N", 0.4976, 0.335, 0.5861], ["N", 0.6654, 0.669, 0.5858], ["N", 0.8312, 0.0019, 0.5863], ["N", 0.6645, 0.1676, 0.5858], ["N", 0.8326, 0.5019, 0.5859], ["N", 0.9996, 0.8321, 0.5863], ["N", 0.9983, 0.3358, 0.586], ["Ga", 0.1669, 0.6665, 0.5447], ["Ga", 0.3334, 0.9995, 0.5444], ["Ga", 0.1704, 0.171, 0.5431], ["Ga", 0.3333, 0.5011, 0.5445], ["Ga", 0.4991, 0.8331, 0.5448], ["Ga", 0.5004, 0.3341, 0.5444], ["Ga", 0.6664, 0.6669, 0.5444], ["Ga", 0.8292, 0.0001, 0.5433], ["Ga", 0.6659, 0.1667, 0.5443], ["Ga", 0.8334, 0.4997, 0.5444], ["Ga", 0.0002, 0.8293, 0.5434], ["Ga", 0.9999, 0.3341, 0.5445], ["N", 0.0, 0.5, 0.5306], ["N", 0.1667, 0.8333, 0.5306], ["N", 0.0, 0.0, 0.5306], ["N", 0.1667, 0.3333, 0.5306], ["N", 0.3333, 0.6667, 0.5306], ["N", 0.3333, 0.1667, 0.5306], ["N", 0.5, 0.5, 0.5306], ["N", 0.6667, 0.8333, 0.5306], ["N", 0.5, 0.0, 0.5306], ["N", 0.6667, 0.3333, 0.5306], ["N", 0.8333, 0.6667, 0.5306], ["N", 0.8333, 0.1667, 0.5306], ["Ga", 0.0, 0.5, 0.4888], ["Ga", 0.1667, 0.8333, 0.4888], ["Ga", 0.0, 0.0, 0.4888], ["Ga", 0.1667, 0.3333, 0.4888], ["Ga", 0.3333, 0.6667, 0.4888], ["Ga", 0.3333, 0.1667, 0.4888], ["Ga", 0.5, 0.5, 0.4888], ["Ga", 0.6667, 0.8333, 0.4888], ["Ga", 0.5, 0.0, 0.4888], ["Ga", 0.6667, 0.3333, 0.4888], ["Ga", 0.8333, 0.6667, 0.4888], ["Ga", 0.8333, 0.1667, 0.4888], ["N", 0.1667, 0.6667, 0.4751], ["N", 0.3333, 1.0, 0.4751], ["N", 0.1667, 0.1667, 0.4751], ["N", 0.3333, 0.5, 0.4751], ["N", 0.5, 0.8333, 0.4751], ["N", 0.5, 0.3333, 0.4751], ["N", 0.6667, 0.6667, 0.4751], ["N", 0.8333, 1.0, 0.4751], ["N", 0.6667, 0.1667, 0.4751], ["N", 0.8333, 0.5, 0.4751], ["N", 0.0, 0.8333, 0.4751], ["N", 1.0, 0.3333, 0.4751], ["Ga", 0.1667, 0.6667, 0.4332], ["Ga", 0.3333, 1.0, 0.4332], ["Ga", 0.1667, 0.1667, 0.4332], ["Ga", 0.3333, 0.5, 0.4332], ["Ga", 0.5, 0.8333, 0.4332], ["Ga", 0.5, 0.3333, 0.4332], ["Ga", 0.6667, 0.6667, 0.4332], ["Ga", 0.8333, 1.0, 0.4332], ["Ga", 0.6667, 0.1667, 0.4332], ["Ga", 0.8333, 0.5, 0.4332], ["Ga", 0.0, 0.8333, 0.4332], ["Ga", 1.0, 0.3333, 0.4332], ["N", 0.0, 0.5, 0.4196], ["N", 0.1667, 0.8333, 0.4196], ["N", 0.0, 0.0, 0.4196], ["N", 0.1667, 0.3333, 0.4196], ["N", 0.3333, 0.6667, 0.4196], ["N", 0.3333, 0.1667, 0.4196], ["N", 0.5, 0.5, 0.4196], ["N", 0.6667, 0.8333, 0.4196], ["N", 0.5, 0.0, 0.4196], ["N", 0.6667, 0.3333, 0.4196], ["N", 0.8333, 0.6667, 0.4196], ["N", 0.8333, 0.1667, 0.4196], ["Ga", 0.0, 0.5, 0.3777], ["Ga", 0.1667, 0.8333, 0.3777], ["Ga", 0.0, 0.0, 0.3777], ["Ga", 0.1667, 0.3333, 0.3777], ["Ga", 0.3333, 0.6667, 0.3777], ["Ga", 0.3333, 0.1667, 0.3777], ["Ga", 0.5, 0.5, 0.3777], ["Ga", 0.6667, 0.8333, 0.3777], ["Ga", 0.5, 0.0, 0.3777], ["Ga", 0.6667, 0.3333, 0.3777], ["Ga", 0.8333, 0.6667, 0.3777], ["Ga", 0.8333, 0.1667, 0.3777], ["N", 0.1667, 0.6667, 0.364], ["N", 0.3333, 1.0, 0.364], ["N", 0.1667, 0.1667, 0.364], ["N", 0.3333, 0.5, 0.364], ["N", 0.5, 0.8333, 0.364], ["N", 0.5, 0.3333, 0.364], ["N", 0.6667, 0.6667, 0.364], ["N", 0.8333, 1.0, 0.364], ["N", 0.6667, 0.1667, 0.364], ["N", 0.8333, 0.5, 0.364], ["N", 0.0, 0.8333, 0.364], ["N", 1.0, 0.3333, 0.364], ["H", 0.3333, 1.0, 0.3422], ["H", 0.1667, 0.1667, 0.3422], ["H", 0.3333, 0.5, 0.3422], ["H", 0.5, 0.8333, 0.3422], ["H", 0.6667, 0.6667, 0.3422], ["H", 0.6667, 0.1667, 0.3422], ["H", 0.8333, 0.5, 0.3422], ["H", 0.0, 0.8333, 0.3422], ["H", 1.0, 0.3333, 0.3422], ["Ga", 0.0029, 0.5024, 0.9988], ["Ga", 0.1696, 0.8346, 0.9981], ["Ga", 0.0045, 0.999, 0.9976], ["Ga", 0.1682, 0.3336, 0.0002], ["Ga", 0.3344, 0.6649, 0.9975], ["Ga", 0.3349, 0.165, 0.0002], ["Ga", 0.5014, 0.4987, 0.0007], ["Ga", 0.6665, 0.8306, 0.9978], ["Ga", 0.5031, 0.9968, 0.9996], ["Ga", 0.6678, 0.3338, 0.0007], ["Ga", 0.8362, 0.6673, 0.9993], ["Ga", 0.8351, 0.1674, 0.0114], ["N", 0.1705, 0.6682, 0.0128], ["N", 0.3368, 0.9994, 0.0132], ["N", 0.1671, 0.1653, 0.0132], ["N", 0.335, 0.4998, 0.0137], ["N", 0.5016, 0.8302, 0.0129], ["N", 0.5001, 0.3321, 0.0141], ["N", 0.6688, 0.6666, 0.0132], ["N", 0.8347, 0.9978, 0.0128], ["N", 0.6671, 0.1673, 0.0151], ["N", 0.8356, 0.5, 0.0134], ["N", 0.0016, 0.8333, 0.0133], ["N", 0.0029, 0.3361, 0.0143], ["Ga", 0.1682, 0.6679, 0.0546], ["Ga", 0.3331, 0.9994, 0.055], ["Ga", 0.1666, 0.1661, 0.0551], ["Ga", 0.3342, 0.501, 0.0552], ["Ga", 0.4999, 0.8322, 0.0547], ["Ga", 0.4994, 0.3332, 0.0557], ["Ga", 0.6672, 0.6665, 0.0551], ["Ga", 0.8335, 0.9956, 0.0561], ["Ga", 0.6634, 0.1667, 0.057], ["Ga", 0.8341, 0.5006, 0.0552], ["Ga", 0.0007, 0.8331, 0.0549], ["Ga", 0.0039, 0.3375, 0.0568], ["N", 0.0, 0.5, 0.0692], ["N", 0.1667, 0.8333, 0.0692], ["N", 0.0, 0.0, 0.0692], ["N", 0.1667, 0.3333, 0.0692], ["N", 0.3333, 0.6667, 0.0692], ["N", 0.3333, 0.1667, 0.0692], ["N", 0.5, 0.5, 0.0692], ["N", 0.6667, 0.8333, 0.0692], ["N", 0.5, 0.0, 0.0692], ["N", 0.6667, 0.3333, 0.0692], ["N", 0.8333, 0.6667, 0.0692], ["N", 0.8333, 0.1667, 0.0692], ["Ga", 0.0, 0.5, 0.111], ["Ga", 0.1667, 0.8333, 0.111], ["Ga", 0.0, 0.0, 0.111], ["Ga", 0.1667, 0.3333, 0.111], ["Ga", 0.3333, 0.6667, 0.111], ["Ga", 0.3333, 0.1667, 0.111], ["Ga", 0.5, 0.5, 0.111], ["Ga", 0.6667, 0.8333, 0.111], ["Ga", 0.5, 0.0, 0.111], ["Ga", 0.6667, 0.3333, 0.111], ["Ga", 0.8333, 0.6667, 0.111], ["Ga", 0.8333, 0.1667, 0.111], ["N", 0.1667, 0.6667, 0.1247], ["N", 0.3333, 1.0, 0.1247], ["N", 0.1667, 0.1667, 0.1247], ["N", 0.3333, 0.5, 0.1247], ["N", 0.5, 0.8333, 0.1247], ["N", 0.5, 0.3333, 0.1247], ["N", 0.6667, 0.6667, 0.1247], ["N", 0.8333, 1.0, 0.1247], ["N", 0.6667, 0.1667, 0.1247], ["N", 0.8333, 0.5, 0.1247], ["N", 0.0, 0.8333, 0.1247], ["N", 1.0, 0.3333, 0.1247], ["Ga", 0.1667, 0.6667, 0.1666], ["Ga", 0.3333, 1.0, 0.1666], ["Ga", 0.1667, 0.1667, 0.1666], ["Ga", 0.3333, 0.5, 0.1666], ["Ga", 0.5, 0.8333, 0.1666], ["Ga", 0.5, 0.3333, 0.1666], ["Ga", 0.6667, 0.6667, 0.1666], ["Ga", 0.8333, 1.0, 0.1666], ["Ga", 0.6667, 0.1667, 0.1666], ["Ga", 0.8333, 0.5, 0.1666], ["Ga", 0.0, 0.8333, 0.1666], ["Ga", 1.0, 0.3333, 0.1666], ["N", 0.0, 0.5, 0.1803], ["N", 0.1667, 0.8333, 0.1803], ["N", 0.0, 0.0, 0.1803], ["N", 0.1667, 0.3333, 0.1803], ["N", 0.3333, 0.6667, 0.1803], ["N", 0.3333, 0.1667, 0.1803], ["N", 0.5, 0.5, 0.1803], ["N", 0.6667, 0.8333, 0.1803], ["N", 0.5, 0.0, 0.1803], ["N", 0.6667, 0.3333, 0.1803], ["N", 0.8333, 0.6667, 0.1803], ["N", 0.8333, 0.1667, 0.1803], ["Ga", 0.0, 0.5, 0.2221], ["Ga", 0.1667, 0.8333, 0.2221], ["Ga", 0.0, 0.0, 0.2221], ["Ga", 0.1667, 0.3333, 0.2221], ["Ga", 0.3333, 0.6667, 0.2221], ["Ga", 0.3333, 0.1667, 0.2221], ["Ga", 0.5, 0.5, 0.2221], ["Ga", 0.6667, 0.8333, 0.2221], ["Ga", 0.5, 0.0, 0.2221], ["Ga", 0.6667, 0.3333, 0.2221], ["Ga", 0.8333, 0.6667, 0.2221], ["Ga", 0.8333, 0.1667, 0.2221], ["N", 0.1667, 0.6667, 0.2358], ["N", 0.3333, 1.0, 0.2358], ["N", 0.1667, 0.1667, 0.2358], ["N", 0.3333, 0.5, 0.2358], ["N", 0.5, 0.8333, 0.2358], ["N", 0.5, 0.3333, 0.2358], ["N", 0.6667, 0.6667, 0.2358], ["N", 0.8333, 1.0, 0.2358], ["N", 0.6667, 0.1667, 0.2358], ["N", 0.8333, 0.5, 0.2358], ["N", 0.0, 0.8333, 0.2358], ["N", 1.0, 0.3333, 0.2358], ["H", 0.3333, 1.0, 0.2576], ["H", 0.1667, 0.1667, 0.2576], ["H", 0.3333, 0.5, 0.2576], ["H", 0.5, 0.8333, 0.2576], ["H", 0.6667, 0.6667, 0.2576], ["H", 0.6667, 0.1667, 0.2576], ["H", 0.8333, 0.5, 0.2576], ["H", 0.0, 0.8333, 0.2576], ["H", 1.0, 0.3333, 0.2576], ["Sc", 0.5063, 0.1446, 0.9395], ["Sc", 0.824, 0.0929, 0.7226], ["O", 0.5043, 0.4925, 0.9599], ["Sc", 0.1671, 0.6774, 0.6667], ["O", 0.6521, 0.4904, 0.6844], ["O", 0.3426, 0.4891, 0.9131], ["O", 0.4898, 0.1796, 0.6853], ["O", 0.8255, 0.5167, 0.9079], ["Sc", 0.323, 0.4978, 0.6669], ["Sc", 0.1785, 0.1566, 0.8307], ["O", 0.9764, 0.1797, 0.6926], ["O", 0.1574, 0.3439, 0.6396], ["O", 0.0419, 0.8326, 0.7502], ["O", 0.3472, 0.3545, 0.6865], ["O", 0.7894, 0.4553, 0.7364], ["O", 0.4896, 0.5052, 0.6388], ["Sc", 0.8479, 0.8396, 0.9327], ["O", 0.9997, 0.5131, 0.6399], ["O", 0.8232, 0.8079, 0.6932], ["O", 0.2205, 0.9865, 0.8063], ["Ba", 0.5445, 0.5125, 0.8025], ["O", 0.3773, 0.8925, 0.7621], ["O", 0.6753, 0.6663, 0.9107], ["Sc", 0.3088, 0.3221, 0.9403], ["Sc", 0.6786, 0.4869, 0.9376], ["O", 0.8807, 0.3186, 0.8044], ["O", 0.0012, 0.5148, 0.8552], ["O", 0.015, 0.8354, 0.9127], ["O", 0.1471, 0.9848, 0.6911], ["O", 0.3578, 0.0503, 0.9077], ["Sc", 0.4906, 0.9911, 0.7255], ["O", 0.1476, 0.4997, 0.688], ["Sc", 0.5617, 0.9176, 0.785], ["O", 0.3235, 0.1568, 0.6383], ["Sc", 0.9732, 0.4692, 0.7215], ["Ba", 0.9659, 0.0123, 0.6568], ["O", 0.3446, 0.6487, 0.9584], ["O", 0.19, 0.3128, 0.8561], ["O", 0.3843, 0.2194, 0.8446], ["O", 0.8609, 0.993, 0.9057], ["O", 0.7623, 0.0252, 0.8075], ["Ba", 0.2046, 0.2049, 0.7297], ["O", 0.1206, 0.2355, 0.7971], ["O", 0.5426, 0.0198, 0.9616], ["O", 0.1648, 0.3398, 0.9611], ["O", 0.8841, 0.2709, 0.7465], ["Sc", 0.3667, 0.3769, 0.8791], ["O", 0.6533, 0.3263, 0.9615], ["Ba", 0.5705, 0.6774, 0.7375], ["O", 0.6347, 0.9526, 0.7451], ["Sc", 0.5184, 0.1832, 0.8795], ["O", 0.834, 0.6592, 0.9593], ["O", 0.8319, 0.178, 0.6392], ["O", 0.8324, 0.3431, 0.6848], ["Sc", 0.8615, 0.5138, 0.8278], ["Sc", 0.731, 0.1731, 0.8324], ["O", 0.9353, 0.0593, 0.7513], ["O", 0.8158, 0.6548, 0.8465], ["Sc", 0.1777, 0.0037, 0.9322], ["Sc", 0.1616, 0.5004, 0.9321], ["Sc", 0.0199, 0.172, 0.8847], ["O", 0.0158, 0.5081, 0.9599], ["O", 0.5035, 0.007, 0.6398], ["Sc", 0.8759, 0.6079, 0.7663], ["Sc", 0.8764, 0.3741, 0.8863], ["O", 0.1975, 0.1903, 0.9089], ["O", 0.1619, 0.8431, 0.9592], ["O", 0.6399, 0.0164, 0.6911], ["O", 0.8184, 0.6627, 0.6392], ["O", 0.0714, 0.6048, 0.7514], ["O", 0.0011, 0.9938, 0.9585], ["O", 0.329, 0.6747, 0.6411], ["O", 0.6632, 0.337, 0.6388], ["Sc", 0.4745, 0.3306, 0.6603], ["O", 0.3363, 0.1658, 0.9599], ["Sc", 0.5057, 0.6515, 0.9377], ["Sc", 0.7275, 0.2893, 0.7697], ["O", 0.4722, 0.3956, 0.7455], ["Sc", 0.3105, 0.0046, 0.6666], ["Ba", 0.1577, 0.4765, 0.823], ["O", 0.5205, 0.3595, 0.904], ["Sc", 0.9291, 0.181, 0.7833], ["O", 0.5755, 0.1844, 0.7393], ["Ba", 0.8091, 0.1301, 0.9423], ["Sc", 0.5071, 0.8455, 0.665], ["Sc", 0.6863, 0.5339, 0.8772], ["Ba", 0.934, 0.8959, 0.7952], ["O", 0.8594, 0.1913, 0.8633], ["O", 0.7561, 0.6897, 0.7694], ["O", 0.4982, 0.675, 0.6843], ["Sc", 0.4194, 0.0941, 0.818], ["O", 0.5903, 0.1322, 0.7959], ["Sc", 0.0148, 0.6683, 0.936], ["O", 0.9928, 0.6414, 0.6914], ["O", 0.012, 0.0234, 0.8511], ["O", 0.6587, 0.1954, 0.9084], ["Sc", 0.9951, 0.3309, 0.6643], ["Ba", 0.7399, 0.8692, 0.861], ["Sc", 0.6638, 0.1738, 0.6642], ["O", 0.014, 0.6777, 0.8022], ["O", 0.6758, 0.8237, 0.9581], ["Sc", 0.1743, 0.7988, 0.7729], ["O", 0.5192, 0.5293, 0.8577], ["O", 0.7361, 0.4489, 0.7923], ["Sc", 0.9947, 0.8131, 0.7088], ["O", 0.7089, 0.3508, 0.8556], ["O", 0.5142, 0.0476, 0.8488], ["O", 0.1322, 0.6356, 0.9094], ["O", 0.1756, 0.8372, 0.6405], ["O", 0.4952, 0.7228, 0.7926], ["Ba", 0.1108, 0.7905, 0.8675], ["Sc", 0.8277, 0.5082, 0.6634], ["Sc", 0.585, 0.3536, 0.7206], ["O", 0.3432, 0.8542, 0.6885], ["O", 0.0063, 0.3263, 0.9092], ["O", 0.669, 0.8348, 0.6402], ["Sc", 0.6687, 0.6742, 0.6654]]}, "structure_after_r2scan": {"lattice_angstrom": [[9.567, 5.524, 0.0], [-9.567, 5.524, 0.0], [0.0, 0.0, 46.777]], "sites_fractional": [["Ga", 0.9985, 0.5012, 0.6005], ["Ga", 0.168, 0.8324, 0.6016], ["Ga", 0.9996, 0.9995, 0.5888], ["Ga", 0.1639, 0.3361, 0.6005], ["Ga", 0.3305, 0.6668, 0.6013], ["Ga", 0.3314, 0.1634, 0.5996], ["Ga", 0.4968, 0.5009, 0.5996], ["Ga", 0.6627, 0.8304, 0.6012], ["Ga", 0.4979, 0.9999, 0.6005], ["Ga", 0.6645, 0.3329, 0.5995], ["Ga", 0.8277, 0.6635, 0.6007], ["Ga", 0.8305, 0.1696, 0.6002], ["N", 0.1652, 0.6667, 0.5864], ["N", 0.3311, 0.9977, 0.5859], ["N", 0.1667, 0.1696, 0.5856], ["N", 0.3303, 0.501, 0.5862], ["N", 0.4984, 0.8328, 0.5868], ["N", 0.4969, 0.333, 0.5862], ["N", 0.6647, 0.667, 0.5859], ["N", 0.8303, 0.9998, 0.5863], ["N", 0.6637, 0.1658, 0.5859], ["N", 0.8318, 0.5002, 0.5861], ["N", 0.9988, 0.8303, 0.5864], ["N", 0.9975, 0.334, 0.586], ["Ga", 0.1669, 0.6663, 0.5449], ["Ga", 0.3334, 0.9993, 0.5446], ["Ga", 0.1703, 0.1708, 0.5433], ["Ga", 0.3333, 0.501, 0.5448], ["Ga", 0.4991, 0.833, 0.5451], ["Ga", 0.5003, 0.3339, 0.5446], ["Ga", 0.6663, 0.6666, 0.5446], ["Ga", 0.8291, 0.9999, 0.5436], ["Ga", 0.6657, 0.1665, 0.5445], ["Ga", 0.8333, 0.4996, 0.5447], ["Ga", 0.0001, 0.829, 0.5437], ["Ga", 0.9998, 0.334, 0.5447], ["N", 0.0, 0.5, 0.5306], ["N", 0.1667, 0.8333, 0.5306], ["N", 0.0, 0.0, 0.5306], ["N", 0.1667, 0.3333, 0.5306], ["N", 0.3333, 0.6667, 0.5306], ["N", 0.3333, 0.1667, 0.5306], ["N", 0.5, 0.5, 0.5306], ["N", 0.6667, 0.8333, 0.5306], ["N", 0.5, 0.0, 0.5306], ["N", 0.6667, 0.3333, 0.5306], ["N", 0.8333, 0.6667, 0.5306], ["N", 0.8333, 0.1667, 0.5306], ["Ga", 0.0, 0.5, 0.4888], ["Ga", 0.1667, 0.8333, 0.4888], ["Ga", 0.0, 0.0, 0.4888], ["Ga", 0.1667, 0.3333, 0.4888], ["Ga", 0.3333, 0.6667, 0.4888], ["Ga", 0.3333, 0.1667, 0.4888], ["Ga", 0.5, 0.5, 0.4888], ["Ga", 0.6667, 0.8333, 0.4888], ["Ga", 0.5, 0.0, 0.4888], ["Ga", 0.6667, 0.3333, 0.4888], ["Ga", 0.8333, 0.6667, 0.4888], ["Ga", 0.8333, 0.1667, 0.4888], ["N", 0.1667, 0.6667, 0.4751], ["N", 0.3333, 1.0, 0.4751], ["N", 0.1667, 0.1667, 0.4751], ["N", 0.3333, 0.5, 0.4751], ["N", 0.5, 0.8333, 0.4751], ["N", 0.5, 0.3333, 0.4751], ["N", 0.6667, 0.6667, 0.4751], ["N", 0.8333, 1.0, 0.4751], ["N", 0.6667, 0.1667, 0.4751], ["N", 0.8333, 0.5, 0.4751], ["N", 0.0, 0.8333, 0.4751], ["N", 1.0, 0.3333, 0.4751], ["Ga", 0.1667, 0.6667, 0.4332], ["Ga", 0.3333, 1.0, 0.4332], ["Ga", 0.1667, 0.1667, 0.4332], ["Ga", 0.3333, 0.5, 0.4332], ["Ga", 0.5, 0.8333, 0.4332], ["Ga", 0.5, 0.3333, 0.4332], ["Ga", 0.6667, 0.6667, 0.4332], ["Ga", 0.8333, 1.0, 0.4332], ["Ga", 0.6667, 0.1667, 0.4332], ["Ga", 0.8333, 0.5, 0.4332], ["Ga", 0.0, 0.8333, 0.4332], ["Ga", 1.0, 0.3333, 0.4332], ["N", 0.0, 0.5, 0.4196], ["N", 0.1667, 0.8333, 0.4196], ["N", 0.0, 0.0, 0.4196], ["N", 0.1667, 0.3333, 0.4196], ["N", 0.3333, 0.6667, 0.4196], ["N", 0.3333, 0.1667, 0.4196], ["N", 0.5, 0.5, 0.4196], ["N", 0.6667, 0.8333, 0.4196], ["N", 0.5, 0.0, 0.4196], ["N", 0.6667, 0.3333, 0.4196], ["N", 0.8333, 0.6667, 0.4196], ["N", 0.8333, 0.1667, 0.4196], ["Ga", 0.0, 0.5, 0.3777], ["Ga", 0.1667, 0.8333, 0.3777], ["Ga", 0.0, 0.0, 0.3777], ["Ga", 0.1667, 0.3333, 0.3777], ["Ga", 0.3333, 0.6667, 0.3777], ["Ga", 0.3333, 0.1667, 0.3777], ["Ga", 0.5, 0.5, 0.3777], ["Ga", 0.6667, 0.8333, 0.3777], ["Ga", 0.5, 0.0, 0.3777], ["Ga", 0.6667, 0.3333, 0.3777], ["Ga", 0.8333, 0.6667, 0.3777], ["Ga", 0.8333, 0.1667, 0.3777], ["N", 0.1667, 0.6667, 0.364], ["N", 0.3333, 1.0, 0.364], ["N", 0.1667, 0.1667, 0.364], ["N", 0.3333, 0.5, 0.364], ["N", 0.5, 0.8333, 0.364], ["N", 0.5, 0.3333, 0.364], ["N", 0.6667, 0.6667, 0.364], ["N", 0.8333, 1.0, 0.364], ["N", 0.6667, 0.1667, 0.364], ["N", 0.8333, 0.5, 0.364], ["N", 0.0, 0.8333, 0.364], ["N", 1.0, 0.3333, 0.364], ["H", 0.3333, 1.0, 0.3422], ["H", 0.1667, 0.1667, 0.3422], ["H", 0.3333, 0.5, 0.3422], ["H", 0.5, 0.8333, 0.3422], ["H", 0.6667, 0.6667, 0.3422], ["H", 0.6667, 0.1667, 0.3422], ["H", 0.8333, 0.5, 0.3422], ["H", 0.0, 0.8333, 0.3422], ["H", 1.0, 0.3333, 0.3422], ["Ga", 0.0036, 0.5038, 0.9988], ["Ga", 0.1694, 0.8352, 0.9981], ["Ga", 0.0047, 0.9993, 0.9977], ["Ga", 0.1691, 0.3344, 1.0], ["Ga", 0.3347, 0.6655, 0.9976], ["Ga", 0.3348, 0.1658, 0.0002], ["Ga", 0.5014, 0.4994, 0.0005], ["Ga", 0.6661, 0.8305, 0.9979], ["Ga", 0.5028, 0.9972, 0.9998], ["Ga", 0.6678, 0.3352, 0.0008], ["Ga", 0.8365, 0.6679, 0.9993], ["Ga", 0.835, 0.1682, 0.0112], ["N", 0.1711, 0.6692, 0.0129], ["N", 0.3368, 0.0001, 0.0133], ["N", 0.1672, 0.166, 0.0134], ["N", 0.3354, 0.5005, 0.0138], ["N", 0.5019, 0.8309, 0.0131], ["N", 0.5, 0.333, 0.0143], ["N", 0.669, 0.667, 0.0133], ["N", 0.8347, 0.9985, 0.0129], ["N", 0.6673, 0.1685, 0.0152], ["N", 0.8362, 0.501, 0.0136], ["N", 0.0018, 0.8338, 0.0135], ["N", 0.0034, 0.3368, 0.0142], ["Ga", 0.1684, 0.6682, 0.0545], ["Ga", 0.3329, 0.9994, 0.0549], ["Ga", 0.1667, 0.1663, 0.0549], ["Ga", 0.3343, 0.5011, 0.0551], ["Ga", 0.4997, 0.8321, 0.0547], ["Ga", 0.4993, 0.3334, 0.0555], ["Ga", 0.6671, 0.6664, 0.0549], ["Ga", 0.8335, 0.9956, 0.0558], ["Ga", 0.6634, 0.1668, 0.0568], ["Ga", 0.8342, 0.5009, 0.055], ["Ga", 0.0006, 0.833, 0.0548], ["Ga", 0.0041, 0.3377, 0.0565], ["N", 0.0, 0.5, 0.0692], ["N", 0.1667, 0.8333, 0.0692], ["N", 0.0, 0.0, 0.0692], ["N", 0.1667, 0.3333, 0.0692], ["N", 0.3333, 0.6667, 0.0692], ["N", 0.3333, 0.1667, 0.0692], ["N", 0.5, 0.5, 0.0692], ["N", 0.6667, 0.8333, 0.0692], ["N", 0.5, 0.0, 0.0692], ["N", 0.6667, 0.3333, 0.0692], ["N", 0.8333, 0.6667, 0.0692], ["N", 0.8333, 0.1667, 0.0692], ["Ga", 0.0, 0.5, 0.111], ["Ga", 0.1667, 0.8333, 0.111], ["Ga", 0.0, 0.0, 0.111], ["Ga", 0.1667, 0.3333, 0.111], ["Ga", 0.3333, 0.6667, 0.111], ["Ga", 0.3333, 0.1667, 0.111], ["Ga", 0.5, 0.5, 0.111], ["Ga", 0.6667, 0.8333, 0.111], ["Ga", 0.5, 0.0, 0.111], ["Ga", 0.6667, 0.3333, 0.111], ["Ga", 0.8333, 0.6667, 0.111], ["Ga", 0.8333, 0.1667, 0.111], ["N", 0.1667, 0.6667, 0.1247], ["N", 0.3333, 1.0, 0.1247], ["N", 0.1667, 0.1667, 0.1247], ["N", 0.3333, 0.5, 0.1247], ["N", 0.5, 0.8333, 0.1247], ["N", 0.5, 0.3333, 0.1247], ["N", 0.6667, 0.6667, 0.1247], ["N", 0.8333, 1.0, 0.1247], ["N", 0.6667, 0.1667, 0.1247], ["N", 0.8333, 0.5, 0.1247], ["N", 0.0, 0.8333, 0.1247], ["N", 1.0, 0.3333, 0.1247], ["Ga", 0.1667, 0.6667, 0.1666], ["Ga", 0.3333, 1.0, 0.1666], ["Ga", 0.1667, 0.1667, 0.1666], ["Ga", 0.3333, 0.5, 0.1666], ["Ga", 0.5, 0.8333, 0.1666], ["Ga", 0.5, 0.3333, 0.1666], ["Ga", 0.6667, 0.6667, 0.1666], ["Ga", 0.8333, 1.0, 0.1666], ["Ga", 0.6667, 0.1667, 0.1666], ["Ga", 0.8333, 0.5, 0.1666], ["Ga", 0.0, 0.8333, 0.1666], ["Ga", 1.0, 0.3333, 0.1666], ["N", 0.0, 0.5, 0.1803], ["N", 0.1667, 0.8333, 0.1803], ["N", 0.0, 0.0, 0.1803], ["N", 0.1667, 0.3333, 0.1803], ["N", 0.3333, 0.6667, 0.1803], ["N", 0.3333, 0.1667, 0.1803], ["N", 0.5, 0.5, 0.1803], ["N", 0.6667, 0.8333, 0.1803], ["N", 0.5, 0.0, 0.1803], ["N", 0.6667, 0.3333, 0.1803], ["N", 0.8333, 0.6667, 0.1803], ["N", 0.8333, 0.1667, 0.1803], ["Ga", 0.0, 0.5, 0.2221], ["Ga", 0.1667, 0.8333, 0.2221], ["Ga", 0.0, 0.0, 0.2221], ["Ga", 0.1667, 0.3333, 0.2221], ["Ga", 0.3333, 0.6667, 0.2221], ["Ga", 0.3333, 0.1667, 0.2221], ["Ga", 0.5, 0.5, 0.2221], ["Ga", 0.6667, 0.8333, 0.2221], ["Ga", 0.5, 0.0, 0.2221], ["Ga", 0.6667, 0.3333, 0.2221], ["Ga", 0.8333, 0.6667, 0.2221], ["Ga", 0.8333, 0.1667, 0.2221], ["N", 0.1667, 0.6667, 0.2358], ["N", 0.3333, 1.0, 0.2358], ["N", 0.1667, 0.1667, 0.2358], ["N", 0.3333, 0.5, 0.2358], ["N", 0.5, 0.8333, 0.2358], ["N", 0.5, 0.3333, 0.2358], ["N", 0.6667, 0.6667, 0.2358], ["N", 0.8333, 1.0, 0.2358], ["N", 0.6667, 0.1667, 0.2358], ["N", 0.8333, 0.5, 0.2358], ["N", 0.0, 0.8333, 0.2358], ["N", 1.0, 0.3333, 0.2358], ["H", 0.3333, 1.0, 0.2576], ["H", 0.1667, 0.1667, 0.2576], ["H", 0.3333, 0.5, 0.2576], ["H", 0.5, 0.8333, 0.2576], ["H", 0.6667, 0.6667, 0.2576], ["H", 0.6667, 0.1667, 0.2576], ["H", 0.8333, 0.5, 0.2576], ["H", 0.0, 0.8333, 0.2576], ["H", 1.0, 0.3333, 0.2576], ["Sc", 0.5063, 0.1467, 0.94], ["Sc", 0.8134, 0.0736, 0.7229], ["O", 0.5048, 0.494, 0.9602], ["Sc", 0.1643, 0.6701, 0.667], ["O", 0.6505, 0.4848, 0.6846], ["O", 0.3427, 0.4908, 0.9135], ["O", 0.4872, 0.1741, 0.6851], ["O", 0.8262, 0.5176, 0.908], ["Sc", 0.3203, 0.4918, 0.6664], ["Sc", 0.1729, 0.1537, 0.8322], ["O", 0.971, 0.1747, 0.6933], ["O", 0.1542, 0.3363, 0.6394], ["O", 0.0214, 0.7842, 0.7486], ["O", 0.3456, 0.3495, 0.6863], ["O", 0.7845, 0.446, 0.7372], ["O", 0.488, 0.4998, 0.6388], ["Sc", 0.8475, 0.8398, 0.9327], ["O", 0.9968, 0.5068, 0.6399], ["O", 0.8202, 0.8048, 0.6931], ["O", 0.2115, 0.9985, 0.8135], ["Ba", 0.5286, 0.5062, 0.8046], ["O", 0.3628, 0.8794, 0.7603], ["O", 0.6762, 0.6649, 0.9116], ["Sc", 0.3111, 0.3231, 0.9397], ["Sc", 0.6785, 0.4887, 0.9374], ["O", 0.8627, 0.3027, 0.8044], ["O", 0.9929, 0.506, 0.8548], ["O", 0.0145, 0.8353, 0.9128], ["O", 0.1445, 0.9783, 0.6918], ["O", 0.3583, 0.0535, 0.9087], ["Sc", 0.482, 0.9818, 0.7254], ["O", 0.1468, 0.4914, 0.6868], ["Sc", 0.5437, 0.9057, 0.785], ["O", 0.3214, 0.1518, 0.6383], ["Sc", 0.9585, 0.4425, 0.722], ["Ba", 0.9619, 0.0075, 0.6572], ["O", 0.3464, 0.6496, 0.9589], ["O", 0.186, 0.3146, 0.8568], ["O", 0.3865, 0.2297, 0.8469], ["O", 0.8569, 0.9914, 0.9063], ["O", 0.7468, 0.01, 0.8082], ["Ba", 0.1961, 0.2037, 0.7289], ["O", 0.1031, 0.2199, 0.7981], ["O", 0.5429, 0.0216, 0.9622], ["O", 0.1672, 0.3403, 0.9612], ["O", 0.8653, 0.2497, 0.7465], ["Sc", 0.3656, 0.3793, 0.8786], ["O", 0.6525, 0.3288, 0.962], ["Ba", 0.5404, 0.6593, 0.7389], ["O", 0.6236, 0.9406, 0.7455], ["Sc", 0.5153, 0.1872, 0.8805], ["O", 0.8347, 0.6591, 0.9597], ["O", 0.8286, 0.1715, 0.6392], ["O", 0.8288, 0.3361, 0.6846], ["Sc", 0.8514, 0.4997, 0.8274], ["Sc", 0.7183, 0.1575, 0.833], ["O", 0.9274, 0.0436, 0.7517], ["O", 0.8194, 0.651, 0.8462], ["Sc", 0.1773, 0.005, 0.9317], ["Sc", 0.1612, 0.4996, 0.9317], ["Sc", 0.0158, 0.1709, 0.8849], ["O", 0.0177, 0.5103, 0.9602], ["O", 0.5007, 0.0015, 0.6399], ["Sc", 0.8451, 0.5958, 0.767], ["Sc", 0.8685, 0.3677, 0.8864], ["O", 0.194, 0.1894, 0.9092], ["O", 0.161, 0.8441, 0.9595], ["O", 0.6356, 0.009, 0.6911], ["O", 0.8164, 0.6584, 0.6395], ["O", 0.0959, 0.5596, 0.7501], ["O", 0.9995, 0.9936, 0.9589], ["O", 0.3272, 0.6695, 0.641], ["O", 0.6605, 0.3318, 0.6388], ["Sc", 0.4735, 0.3256, 0.6603], ["O", 0.3359, 0.1669, 0.9603], ["Sc", 0.5055, 0.6518, 0.9374], ["Sc", 0.7123, 0.2751, 0.7707], ["O", 0.4657, 0.389, 0.7455], ["Sc", 0.3066, 0.9988, 0.6667], ["Ba", 0.143, 0.4654, 0.8207], ["O", 0.5176, 0.3617, 0.9049], ["Sc", 0.9125, 0.1628, 0.7836], ["O", 0.5632, 0.1747, 0.7396], ["Ba", 0.8087, 0.1301, 0.9425], ["Sc", 0.5044, 0.8395, 0.6649], ["Sc", 0.6877, 0.5339, 0.8772], ["Ba", 0.9451, 0.8902, 0.7953], ["O", 0.8492, 0.1845, 0.864], ["O", 0.7352, 0.6833, 0.7721], ["O", 0.4947, 0.6692, 0.6844], ["Sc", 0.4127, 0.0971, 0.8203], ["O", 0.5736, 0.1157, 0.7964], ["Sc", 0.0155, 0.6691, 0.9358], ["O", 0.9895, 0.6318, 0.6913], ["O", 0.0048, 0.0227, 0.8525], ["O", 0.659, 0.2012, 0.9092], ["Sc", 0.9928, 0.3247, 0.664], ["Ba", 0.7377, 0.8648, 0.8609], ["Sc", 0.6605, 0.1669, 0.6644], ["O", 0.0042, 0.6517, 0.7989], ["O", 0.6751, 0.8228, 0.9585], ["Sc", 0.1589, 0.7399, 0.7673], ["O", 0.5225, 0.5363, 0.8587], ["O", 0.7147, 0.4337, 0.7931], ["Sc", 0.9889, 0.8018, 0.7076], ["O", 0.7027, 0.35, 0.8566], ["O", 0.508, 0.049, 0.8504], ["O", 0.1355, 0.6382, 0.9097], ["O", 0.1731, 0.8316, 0.6406], ["O", 0.4624, 0.7079, 0.7929], ["Ba", 0.1011, 0.7821, 0.8664], ["Sc", 0.8255, 0.5026, 0.6634], ["Sc", 0.5773, 0.3448, 0.7207], ["O", 0.3388, 0.8475, 0.6882], ["O", 0.0017, 0.3254, 0.9096], ["O", 0.6666, 0.8297, 0.6404], ["Sc", 0.6656, 0.6684, 0.6661]]}, "definitions": "The barrier for holes is the channel's valence edge less the insulator's, and that for electrons is the insulator's conduction edge less the channel's. By our own rule, the glass's valence edge passes over one filled level for every 20 anions, which in oxides usually puts it 0.2 to 0.7 eV under the highest, and with nitrogen can put it further. Its conduction edge passes over up to as many empty levels that are spread over fewer than ten atoms.", "run_times": ["r²SCAN and HSE06 on the channel's crystal (4 atoms): 11 s on 16 vCPUs (Intel Xeon).", "melt, quench and vibrations of the glass with PET-MAD, 6 runs (108 atoms): 1,109 to 1,247 s each on 4 vCPUs (Intel Xeon).", "r²SCAN relaxation of the glass in the DFT code, 6 runs (108 atoms): 198 to 375 s each on 16 vCPUs (AMD EPYC, Intel Xeon).", "levels of the glass in the DFT code, once with HSE06 and twice with dielectric-dependent PBE0, 6 runs (108 atoms): 497 to 1,147 s each on 16 vCPUs (Intel Xeon).", "melt and quench of the insulator on the channel with PET-MAD, 10 runs (285 atoms): 756 to 1,455 s each on 16 vCPUs (AMD EPYC, Intel Xeon).", "r²SCAN relaxation of the stack in the DFT code, 10 runs (375 atoms): 367 to 1,126 s each on 16 vCPUs (AMD EPYC, Intel Xeon)."]}